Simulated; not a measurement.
{"formula": "HgIn2Se4", "space_group": "I-4", "property": "Seebeck coefficient against doping and temperature", "of": {"carriers": "electrons"}, "method": {"name": "Boltzmann equation at a constant relaxation time, on r²SCAN's bands with spin–orbit coupling and without rVV10", "program": "The DFT code and BoltzTraP2 26.3.1", "known_error": "In our tests on 18 doped crystals with gaps under 1 eV in r²SCAN, it missed 76 measured coefficients by 24 μV/K in the median, and nine in ten by under 100."}, "notes": ["BoltzTraP2 interpolated the bands from 127 k-points that symmetry leaves distinct, and misses further points near the edges by about 1 meV.", "Each mass is that of one parabolic band with as many electrons and the same conductivity or Seebeck coefficient.", "The values without an axis are for grains of all orientations side by side.", "While one sign of carrier conducts, the coefficient depends on how the relaxation time changes with energy, and not on its length. The second set of values has scattering in proportion to the density of states, which in doped crystals missed measurements by more, nearly always falling short, and sometimes had the wrong sign.", "The highest power factor is sought among the dopings of 10¹⁷ to 10²¹ per cm³ that give the coefficient the carriers' own sign, and leave the Fermi level within 0.5 eV of the gap.", "Doping only moves the Fermi level in the static crystal's bands, which is crude at 10²¹ per cm³. Phonon drag and polarons are left out, and whether the crystal can be so doped or so heated isn't calculated.", "The remaining notes are on the crystal's structure and ground state.", "Without spin–orbit coupling, a narrow gap in r²SCAN+rVV10 of a compound of Sb, Te, Hg or Tl can be too wide as well as too narrow.", "With spin–orbit coupling a gap in r²SCAN+rVV10 is usually too narrow, so it needn't be nearer the real one than the gap without."], "caution": "Some of these results are doubtful; see the notes after them.", "structure": {"cell": {"a": 5.877, "c": 11.575}, "sites": [["Hg", "2a", 0, 0, 0], ["In", "2b", 0, 0, 0.5], ["In", "2c", 0, 0.5, 0.25], ["Se", "8g", 0.2217, 0.2674, 0.639]], "relaxed_in": "r²SCAN+rVV10", "starting_structure": "a measured one from the Crystallography Open Database"}, "values": {"net_doping_per_cm3": [1e+18, 1e+19, 1e+20, 1e+21], "seebeck_coefficient_microvolt_per_K": {"300 K": [-226, -79, -23, null], "600 K": [-318, -144, -47, null], "900 K": [-375, -193, -71, null]}, "seebeck_coefficient_with_scattering_by_density_of_states_microvolt_per_K": {"300 K": [-174, -42, -3, null], "600 K": [-258, -89, -8, null], "900 K": [-310, -128, -16, null]}, "seebeck_coefficient_by_axis_microvolt_per_K": {"a": {"300 K": [-226, -79, -23, null], "600 K": [-318, -143, -47, null], "900 K": [-375, -192, -70, null]}, "c": {"300 K": [-227, -80, -24, null], "600 K": [-320, -145, -48, null], "900 K": [-377, -195, -72, null]}}, "conductivity_over_relaxation_time_1e18_per_ohm_m_s": {"300 K": [0.22, 1.9, 12, null], "600 K": [0.19, 1.8, 12, null], "900 K": [0.18, 1.6, 12, null]}, "conductivity_over_relaxation_time_by_axis_1e18_per_ohm_m_s": {"a": {"300 K": [0.24, 2.1, 13, null], "600 K": [0.21, 1.9, 13, null], "900 K": [0.19, 1.8, 12, null]}, "c": {"300 K": [0.17, 1.5, 10, null], "600 K": [0.16, 1.4, 9.9, null], "900 K": [0.14, 1.3, 9.6, null]}}, "undoped_seebeck_coefficient_microvolt_per_K": {"600 K": -586, "900 K": -392}, "undoped_seebeck_coefficient_with_scattering_by_density_of_states_microvolt_per_K": {"600 K": -780, "900 K": -515}, "undoped_seebeck_coefficient_by_axis_microvolt_per_K": {"a": {"600 K": -592, "900 K": -402}, "c": {"600 K": -569, "900 K": -365}}, "undoped_conductivity_over_relaxation_time_1e18_per_ohm_m_s": {"600 K": 0.00041, "900 K": 0.017}, "undoped_conductivity_over_relaxation_time_by_axis_1e18_per_ohm_m_s": {"a": {"600 K": 0.00045, "900 K": 0.018}, "c": {"600 K": 0.00033, "900 K": 0.014}}, "undoped_carriers_of_each_sign_per_cm3": {"600 K": 1800000000000000.0, "900 K": 8.2e+16}, "fermi_level_above_the_conduction_band_bottom_eV": {"300 K": [0.01, 0.12, 0.46, null], "600 K": [-0.06, 0.1, 0.45, null], "900 K": [-0.14, 0.06, 0.43, null]}, "conductivity_mass_in_electron_masses": {"300 K": [0.13, 0.15, 0.23, null], "600 K": [0.14, 0.16, 0.24, null], "900 K": [0.16, 0.17, 0.25, null]}, "seebeck_mass_in_electron_masses": {"300 K": [0.12, 0.13, 0.17, null], "600 K": [0.13, 0.13, 0.17, null], "900 K": [0.13, 0.14, 0.17, null]}, "highest_power_factor_over_relaxation_time_1e10_W_per_m_K2_s": {"300 K": 1.3, "600 K": 3.7, "900 K": 6.6}, "doping_at_that_power_factor_per_cm3": {"300 K": 4e+18, "600 K": 1e+19, "900 K": 2e+19}, "seebeck_coefficient_at_that_power_factor_microvolt_per_K": {"300 K": -135, "600 K": -134, "900 K": -135}, "gap_of_these_bands_eV": 0.92}, "ground_state": {"method": "r²SCAN+rVV10", "program": "dft", "energy_above_hull_meV_per_atom": 0, "magnetic_order": "none"}, "notes_on_the_results": {"notes": ["The bands have a gap of 0.92 eV, against a gap of 1.04 eV without spin–orbit coupling.", "Within 0.3 eV of their bottom, the conduction bands have minima at Γ (one valley).", "The undoped values hang on the gap, and the coefficient above all on the assumption that electrons and holes have the same relaxation time. At 600 and 900 K they hold only for a perfect crystal, since a real one's defects can outnumber so few carriers. At 300 K the gap is too wide for the sums to give them.", "A null Seebeck coefficient at one doping is where the Fermi level would lie over 0.5 eV beyond the gap, which wasn't calculated."]}, "run_times": {"this_property": ["r²SCAN single point, 2 runs (7 atoms): 7 s (4×4×4 k-mesh) and 12 s (200 k-points) on 4 vCPUs (Intel Xeon).", "r²SCAN single point with band energies, 2 runs (7 atoms, 4×4×4 k-mesh): 7 s (bands at 3 k-points) and 15 s (bands at 62 k-points) on 4 vCPUs (Intel Xeon).", "r²SCAN+SOC single point with band energies, 4 runs (7 atoms, 4×4×4 k-mesh): from 8 s (bands at 21 k-points) to 21 s (bands at 73 k-points) on 16 vCPUs (AMD EPYC), summing to 54 s.", "BoltzTraP2, band interpolation and Boltzmann transport (7 atoms, 10 bands, 127 irreducible k-points): 12 s on 4 vCPUs (AMD EPYC).", "BoltzTraP2, band interpolation and search for valleys (7 atoms, 10 bands, 127 irreducible k-points): 9 s on 4 vCPUs (AMD EPYC).", "Together these used 19 vCPU-minutes."]}}